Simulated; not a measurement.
{"formula": "BaMg4Mn6O15", "space_group": "Im-3m", "property": "lattice thermal conductivity", "of": {"temperature_K": 600}, "method": {"name": "the phonons' Boltzmann equation by relaxation times, with three-phonon and isotope scattering but none by electrons or spins, and wave-like tunnelling between branches, on forces from r²SCAN+U", "program": "The DFT code and phono3py 4.13, with our own scripts for the force constants", "known_error": "In our tests near 300 K, some in PBEsol, crystals that were too anharmonic for this method or had imaginary modes came out at 0.3 to 4 times the measured value."}, "notes": ["The crystal is taken as perfectly ordered, and any mixing of its elements on one kind of site, as in a solid solution, would usually lower the conductivity, and greatly if their masses differ widely.", "The forces are those of the ferromagnetic state that was calculated, at 0 K. Heat that the spins carry is left out, and so is their scattering of phonons. That scattering would lower the lattice's part, above all where the spins are disordered. In r²SCAN+U the crystal has no gap, or one of under 0.1 eV. Heat that electrons carry, which is most of a good metal's, is left out, and so is their scattering of phonons. In our test, InAs, InSb and black phosphorus, whose calculated gaps are under 0.1 eV, came within 13% of their measured conductivities. Cu, TiC and θ-TaN came within 15% of the lattice's part in published calculations that have that scattering, but W was 4 times as high. Al was about 2 to 3.5 times as high as published even without it. TiN, HfN, TaC and NbC, which were checked for their high values, were 4 to 9 times as high as published lattice parts.", "An element's sites are numbered in the order in which the structure lists them.", "The supercells' electrons are smeared by 0.2 eV, which weakens any anomaly that comes from the Fermi surface.", "The remaining notes are on the crystal's structure and ground state.", "r²SCAN+U can choose the wrong magnetic order, or give one to a crystal that really has none."], "caution": "Some of these results are doubtful; see the notes after them.", "values": {"conductivity_W_per_m_K": null}, "structure": {"cell": {"a": 8.273}, "sites": [["Ba", "2a", 0, 0, 0], ["Mg", "8c", 0.25, 0.25, 0.25], ["Mn", "12d", 0.25, 0, 0.5], ["O", "6b", 0, 0.5, 0.5], ["O", "24h", 0, 0.266, 0.266]], "relaxed_in": "r²SCAN+U (U = 1.7 eV on Mn)", "starting_structure": "a guess, made by putting other elements into another crystal's structure, and relaxing or resizing it with learned potentials"}, "ground_state": {"method": "r²SCAN+U", "program": "dft", "energy_above_hull_meV_per_atom": 2, "magnetic_order": "ferromagnetic"}, "notes_on_the_results": {"notes": ["The conductivity isn't settled, since the fitted force constants give imaginary phonons, among them one of 173i cm⁻¹ at H (in the Brillouin zone of Im-3m), with 99% of its kinetic energy on O (97% on O1). That may be the fit's error or a real instability.", "With the imaginary modes simply left out, phono3py gives 2.6 W/(m K) at 600 K, as a mean over directions. That is by relaxation times and tunnelling, and without four-phonon scattering. It may be far off, and counts as no value. In our test in DFT, five real crystals with modes of up to 110i cm⁻¹ came out at 0.3 to 1.9 times their measured conductivities.", "A separate calculation of its harmonic spectrum, by frozen waves, found no imaginary mode at its own wavevectors.", "The remaining notes are on the crystal's structure and ground state.", "The crystal's relaxation began in space group R32 with 26 atoms in the primitive cell, and ended within 0.03 Å of the higher symmetry of space group Im-3m.", "The crystal comes out as a metal with its U, which suits insulators: a U favours moments, and an order of charges or orbitals that would open a gap can be missed."]}, "run_times": {"this_property": ["Drawing of randomly displaced supercells: 2 s on 4 vCPUs (AMD EPYC).", "r²SCAN+U single point, 34 runs (spin-polarised): from 2.1 min (78 atoms, 32 k-points) to 15 min (130 atoms, 50 k-points) on 16 vCPUs, summing to 3.2 h.", "phono3py, harmonic phonons, after a fit of force constants to given forces (26 atoms, 343 q-points): 31 s on 16 vCPUs (AMD EPYC).", "phono3py, phonon Boltzmann transport by relaxation times with three-phonon scattering, after a fit of force constants to given forces (26 atoms, 343 q-points): 1.9 min on 16 vCPUs (AMD EPYC).", "Together these used 52 vCPU-hours."]}}